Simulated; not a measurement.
{"material": "I4₁/amd Sn(100) on I-4 Zr₃Te(101)", "family": "joints between two conductors", "design": {"substrate": "Zr3Te", "film": "Sn", "fit": 1}, "method": "One abrupt interface between two stoichiometric slabs in vacuum, at 0 K, with the film strained to the substrate. Each crystal was relaxed beforehand in r²SCAN+rVV10 in VASP. The learned potential PET-MAD ranked its faces and endings, and with D3 chose the arrangement, and but for a ferromagnet set the film's thinning and inner displacements and each slab's far face, which DFT holds as they are. r²SCAN+rVV10 in our DFT code (PAW, 480 eV, dipole correction) relaxed up to 6 Å on each side of the interface, and the same atoms of each slab alone, for up to three pairs of endings. The values are those of the pair with the highest work of separation less what its two cuts cost in the potential.", "check_against_measurements": {"summary": "The works were compared with published values for 30 pairs. The 6 pairs of solid elements, whose values rest on estimated surface energies, were 0.27 J/m² off (root mean square), but the 24 of a metal on a carbide, nitride or boride, mostly measured as liquid drops and then raised by 28% (the median by which the solid metals' calculated surface energies exceed their liquids' measured surface tensions), were 1.3 J/m² too high on average, and their differences hardly beat predicting none (1.15 against 1.26 J/m²). The work functions of 41 faces, nearly all of elements, were 0.31 eV off, and 0.11 eV too low on average. Works between other compounds, and the distance, are unchecked. About a fifth of the library was added after this comparison: most of its magnets, ordered alloys and semimetals, every crystal of over 24 atoms, and those with Pr, Nd or a noble gas.", "properties": {"work of separation": {"bar": "missed, with an error in a change of 1.18 J/m², against a bar of 0.45 and 1.44 for predicting no change", "least_change_taken_as_resolved": "1.45 J/m²"}, "contact potential": {"bar": "missed, with an error in a change of 0.41 eV, against a bar of 0.30 and 0.82 for predicting no change", "least_change_taken_as_resolved": "0.45 eV"}}}, "known_limit": "Where a line on other endings gives only their values, their warnings weren't printed. Such an ending may have a field, charge in its bands, next to no gap or rearranged atoms, as about half of those in a test of junctions did.", "warnings": ["Nothing tests whether the two crystals would react, or whether this interface could be grown. Other faces, endings or oxygen contents can give very different values."], "caution": "Some of these results are doubtful; see the notes after them.", "substrate": {"formula": "Zr3Te", "space_group": "I-4", "lattice_lengths_A": [11.365, 11.365, 5.649], "face": "(101)", "cells_in_the_ending": 1, "outer_planes_before_relaxing": "Zr, Te at 0.4 Å, Zr₂ at 1.2 Å, Zr₃ at 1.7 Å", "bare_work_function_eV": 3.51}, "film": {"formula": "Sn", "space_group": "I4_1/amd", "lattice_lengths_A": [5.836, 5.836, 3.185], "face": "(100)", "cells_in_the_ending": 1, "outer_planes_before_relaxing": "Sn₂, Sn₂ at 2.9 Å", "bare_work_function_eV": 4.09}, "fit": "4 cells of Sn(100) on 1 of Zr₃Te(101), with [012] along [1-1-1], in 72.1 Å² and 80 atoms; the film is strained by −0.4% and −2.6% in the plane and +1.5% along its normal", "values": {"work_of_separation_J_per_m2": 2.02, "shortest_distance_across_A": 2.85, "contact_potential_eV": 0.57}, "standard_errors": {}, "definitions": {"work_of_separation_J_per_m2": "The energy to part the interface into two relaxed slabs, with the film still strained.", "shortest_distance_across_A": "The shortest distance between an atom of the substrate and one of the film.", "contact_potential_eV": "The film's work function less the substrate's, on the bare faces that join."}, "search": ["the learned potential PET-MAD, with D3's dispersion, relaxed 30 placings of 3 pairs of endings, and has a work of separation of 2.12 J/m² for this one", "Zr₃Te ends, before relaxing and in one cell of its face, in Zr, Te at 0.4 Å, Zr₂ at 1.2 Å, Zr₃ at 1.7 Å", "Sn ends, before relaxing and in one cell of its face, in Sn₂, Sn₂ at 2.9 Å"], "other_endings": ["in the same DFT with Zr₃Te ending in Zr, ZrTe at 0.7 Å, ZrTe at 1.2 Å, Zr at 1.4 Å, which ranks 0.08 J/m² behind: contact potential +0.71 eV and work of separation 1.94 J/m²", "in the same DFT with Zr₃Te ending in ZrTe, ZrTe at 0.6 Å, Zr at 0.8 Å, Zr at 1.2 Å, which ranks 0.42 J/m² behind: contact potential +0.57 eV and work of separation 1.54 J/m²"], "bonding": "shortest distance across 2.85 Å (Sn–Zr, the film's atom first); contacts within 1.17 times their covalent radii and 0.7 Å of both atoms' shortest: Sn–Zr 26.3 per nm² at 2.85–3.49 Å", "structure": {"cell_A": [[8.518, 0.0, 0.0], [0.937, 8.467, 0.0], [0.0, 0.0, 38.4]], "symbols": "Zr Zr Te Te Zr Zr Zr Te Zr Zr Zr Zr Zr Zr Te Zr Zr Zr Te Te Zr Zr Zr Te Zr Zr Zr Zr Zr Zr Te Zr Zr Zr Te Te Zr Zr Zr Te Zr Zr Zr Zr Zr Zr Te Zr Sn Sn Sn Sn Sn Sn Sn Sn Sn Sn Sn Sn Sn Sn Sn Sn Sn Sn Sn Sn Sn Sn Sn Sn Sn Sn Sn Sn Sn Sn Sn Sn", "substrate_atoms": 48, "positions_from_the_learned_potential_A": [[4.49, 3.32, 6.89], [4.15, 0.11, 7.14], [3.4, 6.15, 6.65], [7.34, 3.1, 7.06], [0.65, 5.53, 7.52], [6.04, 5.64, 8.13], [6.92, 0.14, 8.25], [2.8, 1.98, 8.77], [2.26, 7.97, 9.1], [3.01, 4.88, 9.45], [8.74, 3.06, 9.63], [5.56, 2.75, 9.65], [5.46, 8.18, 10.05], [8.38, 6.26, 10.31], [5.49, 5.43, 10.96], [7.78, 0.62, 11.3], [2.32, 1.77, 11.68], [3.04, 7.04, 11.88], [1.47, 4.55, 11.99], [5.17, 1.4, 12.32], [7.28, 3.68, 12.5], [4.17, 4.02, 13.09], [6.06, 7.0, 13.31], [0.94, 0.35, 13.84], [8.87, 6.37, 14.14], [1.17, 3.2, 14.59], [6.81, 1.31, 14.7], [3.6, 1.06, 14.78], [3.57, 6.51, 15.05], [6.52, 4.58, 15.35], [3.68, 3.79, 15.92], [6.83, 7.34, 16.4], [0.46, 0.02, 16.75], [1.11, 5.35, 16.95], [8.09, 2.76, 17.0], [4.25, 8.2, 17.45], [5.41, 1.97, 17.52], [2.26, 2.38, 17.92], [4.09, 5.36, 18.28], [8.47, 7.19, 19.06], [6.94, 4.8, 18.73], [7.9, 1.57, 19.79], [5.83, 8.23, 19.92], [2.6, 7.67, 20.12], [1.57, 4.69, 20.07], [4.86, 2.98, 20.2], [2.24, 1.95, 20.7], [4.8, 5.66, 21.25], [5.66, 1.42, 31.75], [5.18, 4.8, 31.74], [4.92, 4.57, 28.77], [5.92, 1.65, 28.77], [5.75, 1.36, 25.71], [5.15, 4.88, 25.79], [4.18, 3.57, 23.24], [6.0, 1.32, 22.41], [4.24, 7.77, 31.75], [2.82, 2.69, 31.74], [2.56, 2.45, 28.77], [4.49, 8.0, 28.77], [4.21, 7.82, 25.79], [2.87, 2.62, 25.83], [0.86, 3.1, 23.41], [4.32, 8.08, 22.83], [1.87, 5.66, 31.75], [0.45, 0.57, 31.74], [0.19, 0.33, 28.77], [2.13, 5.88, 28.77], [1.85, 5.68, 25.74], [0.42, 0.52, 25.75], [0.13, 0.19, 22.68], [2.13, 5.86, 22.72], [8.03, 3.54, 31.75], [7.55, 6.92, 31.74], [7.29, 6.68, 28.77], [8.29, 3.77, 28.77], [7.87, 3.59, 25.89], [7.53, 6.85, 25.76], [7.13, 6.72, 22.8], [7.38, 4.06, 21.49]], "relaxed_positions_A": [[4.49, 3.32, 6.89], [4.15, 0.11, 7.14], [3.4, 6.15, 6.65], [7.34, 3.1, 7.06], [0.65, 5.53, 7.52], [6.04, 5.64, 8.13], [6.92, 0.14, 8.25], [2.8, 1.98, 8.77], [2.26, 7.97, 9.1], [3.01, 4.88, 9.45], [8.74, 3.06, 9.63], [5.56, 2.75, 9.65], [5.46, 8.18, 10.05], [8.38, 6.26, 10.31], [5.49, 5.43, 10.96], [7.78, 0.62, 11.3], [2.32, 1.77, 11.68], [3.04, 7.04, 11.88], [1.47, 4.55, 11.99], [5.17, 1.4, 12.32], [7.28, 3.68, 12.5], [4.17, 4.02, 13.09], [6.06, 7.0, 13.31], [0.94, 0.35, 13.84], [8.87, 6.37, 14.14], [1.17, 3.2, 14.59], [6.81, 1.31, 14.7], [3.6, 1.06, 14.78], [3.57, 6.51, 15.05], [6.52, 4.58, 15.35], [3.69, 3.76, 15.92], [6.81, 7.37, 16.4], [0.44, 0.07, 16.74], [1.09, 5.39, 16.93], [8.11, 2.81, 17.0], [4.2, 8.2, 17.45], [5.43, 1.96, 17.52], [2.28, 2.42, 17.98], [4.07, 5.34, 18.28], [8.52, 7.22, 19.06], [6.92, 4.81, 18.77], [7.9, 1.63, 19.77], [5.85, 8.16, 19.83], [2.62, 7.67, 20.23], [1.55, 4.73, 20.05], [4.81, 2.94, 20.25], [2.15, 1.98, 20.77], [4.8, 5.71, 21.24], [5.68, 1.39, 31.93], [5.2, 4.78, 31.93], [4.94, 4.54, 28.96], [5.94, 1.62, 28.96], [5.74, 1.42, 25.85], [5.23, 4.87, 25.97], [4.46, 3.57, 23.37], [6.02, 1.18, 22.35], [4.26, 7.74, 31.93], [2.84, 2.66, 31.93], [2.58, 2.42, 28.96], [4.52, 7.97, 28.96], [4.28, 7.83, 25.94], [2.87, 2.64, 25.9], [0.76, 3.22, 23.43], [4.37, 8.13, 22.9], [1.89, 5.63, 31.93], [0.48, 0.54, 31.93], [0.21, 0.31, 28.96], [2.15, 5.86, 28.96], [1.95, 5.7, 25.81], [0.46, 0.56, 25.91], [0.18, 0.22, 22.85], [2.18, 5.79, 22.77], [8.05, 3.51, 31.93], [7.57, 6.89, 31.93], [7.31, 6.66, 28.96], [8.31, 3.74, 28.96], [7.98, 3.57, 26.04], [7.57, 6.88, 25.93], [7.07, 6.67, 23.01], [7.33, 4.1, 21.5]], "largest_force_eV_per_A": 0.033}, "notes_on_the_results": {"warnings": ["The interface has rearranged, moving an atom of Sn in Sn by 2.0 Å. The work includes that, and another search could end elsewhere."]}, "run_times": ["structure search with the learned potential PET-MAD and D3 (80 atoms): 176 s on 16 vCPUs (AMD EPYC).", "r²SCAN+rVV10 relaxation of a slab in our DFT code, 7 runs (32 to 80 atoms): 30 to 214 s each on 16 vCPUs (AMD EPYC, Intel Xeon).", "r²SCAN+rVV10 single point of a slab in our DFT code, 7 runs (32 to 80 atoms): 32 to 308 s each on 16 vCPUs (AMD EPYC, Intel Xeon)."]}